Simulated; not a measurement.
{"formula": "V2O3(SeO3)2", "space_group": "P2_1/c", "property": "point defect", "of": {"defect": "S on O's site", "site": ["O", "4e", 0.0643, 0.537, 0.8412]}, "method": {"name": "DD-RSH-CAM supercell at one k-point, with the atoms held where r²SCAN+rVV10 left them after a search in PBEsol, and corrected for its size", "program": "VASP 6.6.1, with our DFT code for the band gap and the permittivities, and pydefect 0.10.1 for the correction"}, "notes": ["No charge more positive than +4 was calculated, though it may reach one, so a level may be missing. An electron that might trap itself beside it wasn't sought. Only the nearest neighbours are listed, so longer bonds may be left out.", "The remaining notes are on the crystal's structure and ground state.", "In our tests on thirteen oxides of pentavalent V, the gap in r²SCAN was from 13% narrower than the measured one to 30% wider, and more often wider."], "caution": "Some of these results are doubtful; see the notes after them.", "structure": {"cell": {"a": 7.046, "b": 7.008, "c": 13.91, "beta": 101.2}, "sites": [["V", "4e", 0.0385, 0.1688, 0.4253], ["V", "4e", 0.388, 0.1286, 0.6313], ["Se", "4e", 0.0435, 0.72, 0.3581], ["Se", "4e", 0.4016, 0.6787, 0.6266], ["O", "4e", 0.0643, 0.537, 0.8412], ["O", "4e", 0.0918, 0.6967, 0.4829], ["O", "4e", 0.1708, 0.1707, 0.8932], ["O", "4e", 0.1864, 0.0618, 0.5305], ["O", "4e", 0.2023, 0.7355, 0.1656], ["O", "4e", 0.2025, 0.1924, 0.1654], ["O", "4e", 0.4672, 0.0974, 0.766], ["O", "4e", 0.4717, 0.7281, 0.4073], ["O", "4e", 0.4924, 0.1029, 0.3867]], "relaxed_in": "r²SCAN+rVV10", "starting_structure": "a calculated one from the Materials Project"}, "values": {"host_band_gap_eV": 4.66, "stable_charges": [4, 2, 0], "further_charges_may_be_stable": true, "transition_levels": [{"charges": "+4/+2", "above_valence_band_eV": 2.28, "below_conduction_band_eV": 2.38}, {"charges": "+2/0", "above_valence_band_eV": 2.47, "below_conduction_band_eV": 2.19}]}, "ground_state": {"method": "r²SCAN+rVV10", "program": "our DFT code", "energy_above_hull_meV_per_atom": 0, "magnetic_order": "none"}, "notes_on_the_results": {"notes": ["Charges from +4 to −2 were calculated, in a supercell of 104 atoms whose images lie 9.9 Å apart. There, at one mean-value k-point, away from Γ, VASP relaxed 25 defect structures with PBEsol, and then, with r²SCAN+rVV10, the best at each charge that the defect held. A relaxation stops, often at its first step in the second functional, once it is predicted to gain under 4 meV more in the first or 8 meV in the second, and that gain is counted. One that runs out of steps may have up to 50 meV left. The size correction (after Kumagai and Oba) uses a static permittivity of 5 to 26 by axis. Of three sites it is on the one that is lowest at a charge of 0, by 0.41 and 1.31 eV in PBEsol. Its other charges were started only there, and on another site its levels may differ. Of the nine sites that O has, only three were calculated.", "VASP then ran DD-RSH-CAM on five of the defect's structures and on the perfect cell, with the atoms held. Those are the states that were stable in r²SCAN or might become so, and the hybrid hasn't tested any other charge. The valence-band top is the perfect cell's highest level, moved by r²SCAN's step from its k-point to the true top, and the gap of 4.7 eV is DD-RSH-CAM's by our DFT code. DD-RSH-CAM's share of exact exchange falls from 100% at short range to 23% at long range, which is the inverse of the crystal's electronic permittivity, and is half way between at 0.4 Å. Where a band edge is made of d levels whose shell isn't full, DD-RSH-CAM's gap can be far too wide: by 1 to 3 eV in the monoxides from MnO to NiO (Liu et al., 2020, J. Phys.: Condens. Matter 32, 015502). In our tests it is 0.7 eV too wide in TiO₂, whose shell is empty, and in LiCoO₂, whose cobalt has no moment, it is 6.5 eV where HSE06 gives 4.2.", "As the Fermi level rises through the gap, the defect's charge goes from +4 to +2, then 0. (+4/+2) lies 2.28 eV above the valence-band top and 2.38 eV below the conduction-band bottom. It takes more than one electron at once (negative U), and there the charge +3 lies 0.89 eV higher. (+2/0) lies 2.47 eV above the valence-band top and 2.19 eV below the conduction-band bottom. It takes more than one electron at once (negative U), and there the charge +1 lies 0.58 eV higher. No negative state was found to be stable in the gap.", "Counting from the valence-band top, the study from r²SCAN+rVV10's energies, in HSE06's gap of 3.3 eV, has (+4/+2) at 1.46 eV; (+2/0) at 1.70 eV. That puts (+4/+2) 1.85 eV and (+2/0) 1.60 eV below HSE06's conduction-band bottom.", "At a charge of 0, it has 1 Se at 2.18 Å and 1 V at 2.32 Å, where O had 1 Se at 1.73 Å and 1 V at 1.89 Å, and lies 0.4 Å off the site. At a charge of +2, it has 1 O at 1.62 Å, where O had 1 Se at 1.73 Å and 1 V at 1.89 Å (of which 1 V is now 2.38 Å away and 1 Se is now 2.34 Å away), and lies 0.5 Å off the site, and one O atom has moved 1.2 Å towards the defect's site. At a charge of +4, it has 2 O at 1.57 to 1.62 Å, where O had 1 Se at 1.73 Å and 1 V at 1.89 Å (of which 1 V is now 2.47 Å away and 1 Se is now 3.39 Å away), and lies 1.1 Å off the site, and one Se atom has moved 0.9 Å away from the defect's site.", "At a charge of +4, DD-RSH-CAM leaves a force of 2.4 eV/Å, net of any in the perfect cell, on an atom, so that state might gain up to some tenths of an eV by relaxing.", "The remaining notes are on the crystal's structure and ground state.", "Learned potentials relaxed some other structures of this formula and put them higher, and DFT didn't calculate them, so one may still be lower."], "on_the_method": {"known_error": "This sort of defect wasn't checked systematically, but donors' levels deeper than 0.1 eV were 0.4 eV from measured ones on average, and anion vacancies' 0.2 eV."}}, "run_times": {"this_property": ["Our DFT code, r²SCAN DFPT permittivity and Born charges with their ground state (52 atoms, 24 k-points, further k-points of its own for the field's response): 44 s on 16 vCPUs (AMD EPYC).", "Our DFT code, RPA@r²SCAN dielectric matrix at one q-point with its ground state (52 atoms, 2 k-points, 2,811 empty bands, 100 eV screening cutoff): 4.7 min on 16 vCPUs (AMD EPYC).", "Our DFT code, DD-RSH-CAM single point (52 atoms, 18 k-points): 8.1 min on 32 vCPUs (AMD EPYC).", "Our DFT code, r²SCAN single point, 2 runs (52 atoms): 10 s (18 k-points) and 24 s (72 k-points) on 16 vCPUs (AMD EPYC).", "Our DFT code, r²SCAN single point with band energies, 3 runs (52 atoms): from 13 s (18 k-points, bands at 5 k-points) to 37 s (18 k-points, bands at 66 k-points) on 16 vCPUs (AMD EPYC), summing to 64 s.", "Our DFT code, HSE06 single point (52 atoms, 18 k-points): 4.8 min on 32 vCPUs (AMD EPYC).", "Our DFT code, r²SCAN DFPT Γ-point phonons, permittivity and Born charges with their ground state (52 atoms, 24 k-points, further k-points of its own for the field's response): 5.8 min on 16 vCPUs (AMD EPYC).", "pydefect, finite-size charge corrections, 27 runs: 2 to 4 s each on 4 vCPUs (AMD EPYC), summing to 82 s.", "Its runs, timed or not, include those on the perfect crystal, and the semilocal search for the defect's structures."]}}